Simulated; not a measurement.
{"step": "Si3H8* → SiH3SiH2* + SiH3*", "covered_by": "CO*, 12 in the cell, or 9.6 a nm²", "face": "tetragonal WSi₂(112)", "about": "Part of a network of reactions for the thermal atomic layer deposition of WSi2 on itself. The slab was cut from the crystal at rev-vdW-DF2's lattice (a = 3.226, c = 7.858 Å), and is 8.4 Å thick, with its lowest 57% of atoms held and Si outermost. In rev-vdW-DF2 it had the lowest surface energy of 19 endings of 9 low-index faces that aren't polar, each in its smallest cell, at chemical potentials midway between those of the film's equilibria with its two neighbouring solids. In rev-vdW-DF2's tests of this slab with Cl, CO and an adatom, a finer k-mesh than the energies' moved an energy of adsorption by up to 0.005 eV (0.3%), a wider cell (where the site was the same) by 0.04 eV (2.4%), and more held layers by 0.09 eV (5.5%), where the percentages are of those energies' mean size. Its outer atoms shift off their symmetric places, in patterns that lie within 0.02 eV a cell of one another. The film is taken to be this form of the crystal, though it may grow in another, or be amorphous.", "method": "Plane-wave PAW DFT in our DFT code. rev-vdW-DF2 made the structures and vibrations, from starts that learned potentials proposed, and r²SCAN+rVV10, optB88-vdW and RPBE are single points on those structures. optB88-vdW is close kin to rev-vdW-DF2, so their agreement shows little. RPBE has no dispersion, so it binds large fragments too weakly, to the slab and to each other. A star marks what is adsorbed. Energies are electronic, with no zero-point energy unless they say so. PET-MAD ran with D3 dispersion. The slab is W24Si60, with its lowest 48 atoms held, in a cell of 1.24 nm² by 27.5 Å, with a dipole correction. Its k-mesh is 2×2 shifted for structures and 3×3 for energies, which are extrapolated from a Gaussian smearing of 0.2 eV. Each energy had a search for lower electronic states. rev-vdW-DF2's also tested for a magnet, and the other methods have spin only where it found one. In a bond or a structure the slab's atoms are marked (s) and the layer's (l), and z is from the slab's highest atom under the layer alone. Atoms count as bonded within 1.22 times the sum of their covalent radii plus 0.1 Å, and hollows of different stacking aren't told apart. Wavenumbers are with the slab held still, so by the reduced mass the stretch of a bond to one of its atoms is too low, by up to about half where that atom is much the lighter. The layer is held still too, so the stretch of a heavy atom's bond to one of its light atoms can be several times too low. The layer's copies are spectators, and whatever the equation names is added to them. Every structure has that same count, which stay whole on the slab but are arranged anew, and its energy is taken against the layer alone, as its own search arranged it, which needn't be the lowest way. What is added can squeeze the spectators into the rest of a small cell, which can cost more than on a wide face at this coverage. Only a metal atom that is added, bare or in a complex, may bond to spectators, and not if one of its ligands is their like. Any other bond to one counts as another species, and so as another step. Whether such a layer would form, or last at a process's temperature, isn't tested here. Each reactant and product is at its lowest found, in a cell of its own with the whole layer. But Si3H8* was sought by landing the free molecule, so a lower form may lie behind a barrier. A path may pass through such a form, and the values still count from the given one.", "the_layer_alone_in_rev-vdW-DF2": {"copies_by_their_bonds": {"C to 2 Si": 5, "C to 1 W": 3, "C to 1 Si and 1 W": 3, "C to 1 Si": 1}, "it_rebuilds_the_face": "It moves atoms of the slab by up to about 1.7 Å."}, "search": "The learned potential PET-MAD began 36 scans and 80 guesses with the bonds half made, tried tops in 160 further arrangements of the spectators, and refined the lowest. DFT tried 2 of its lowest paths, and a lower one may exist. Moves between sites, of the spectators too, are taken to be faster than the step.", "known_errors": ["Against 15 barriers of small molecules on Ru, Rh, Ir and NiAl, derived from measurements (three are those of functionals that match molecular beams, one of them RPBE), the mean absolute error was 0.41 eV (46% of the mean size) in rev-vdW-DF2, 0.50 (55%) in r²SCAN+rVV10, 0.35 (39%) in optB88-vdW and 0.16 (18%) in RPBE. On average rev-vdW-DF2 put the 7 from the gas 0.56 eV (77%) too low, the 5 splittings on the surface 0.29 eV (31%) too low and the 3 recombinations 0.28 eV (22%) too high. In rev-vdW-DF2, 29 differences between them of over 0.2 eV (0.87 on average) were 58% off, and 86% had the right sign. So rev-vdW-DF2 missed our pass mark (0.2 eV and 25%, with differences under 50% off and 85% right in sign). RPBE met it. Trends between faces are barely tested. No measured case had a halogen, a precursor or a large ligand, or was on Mo or a silicide.", "That check is of clean faces. Among spectators only two values were checked, water's binding among O on Ru and CO's barrier to burning among O on Rh (with 0.44 of a layer, against the measured 0.5), and the mean absolute error was 0.18 eV (20% of the mean size) in rev-vdW-DF2, 0.33 (37%) in r²SCAN+rVV10, 0.18 (21%) in optB88-vdW and 0.27 (30%) in RPBE. These are too few for a pass.", "A lower arrangement may exist. A fragment that is no step's reactant has seldom had such a start.", "Of 161 random states and tops on covered faces, a search twice as long from another seed found one lower by over 0.1 eV for 29 (18%), by 1.12 eV at most, and only a higher one for 25. It found one for 1 of the 2 that had none.", "In 14 random cases with no spin in the narrower cells, VASP's r²SCAN+rVV10 gave the saddles' heights over their two ends within 0.008 eV of this program's on average (1.0% of their mean size), and 0.04 eV at worst."], "outcome": "On the lowest proposed path DFT found no saddle, and its products relaxed straight back to the reactants. The path may rise further, so the barrier is a lower bound for it. The top is no stationary point: DFT relaxed it with its reacting coordinates held where PET-MAD's path was highest, and with springs on any other bond within the adsorbate that was about to part.", "top_above_the_reactants_eV": {"covered": {"rev-vdW-DF2": 2.77, "r²SCAN+rVV10": 2.92, "optB88-vdW": 2.77, "RPBE": 3.04, "range": "0.27 eV, 9% of their mean size (0.15 eV without RPBE)"}, "clean": {"rev-vdW-DF2": 0.51, "r²SCAN+rVV10": 0.44, "optB88-vdW": 0.62, "RPBE": 0.73}}, "top_above_the_free_molecule_eV": {"covered": {"rev-vdW-DF2": 2.37, "r²SCAN+rVV10": 2.51, "optB88-vdW": 2.2, "signs": "agree"}, "clean": {"rev-vdW-DF2": -0.04, "r²SCAN+rVV10": -0.08, "optB88-vdW": -0.02, "RPBE": 1.01}}, "top_above_the_products_eV": {"clean": {"rev-vdW-DF2": 1.91, "r²SCAN+rVV10": 2.02, "optB88-vdW": 1.99, "RPBE": 2.17}}, "reaction_energy_eV": {"clean": {"rev-vdW-DF2": -1.4, "r²SCAN+rVV10": -1.58, "optB88-vdW": -1.38, "RPBE": -1.44}}, "rates": {"about": "By transition-state theory, at kT/h over the highest in free energy of the top and the two sides, with no tunnelling, diffusion or count of equivalent paths. Where two fragments meet, a constant is per site, and is to be multiplied by both coverages. The adsorbate's atoms vibrate harmonically on a rigid slab, with imaginary modes and those under 50 cm⁻¹ raised to that, which understates the entropy of what is loosely bound. They leave out the layer's own vibrations and the entropy of its arrangements.", "°C": [200, 300, 400], "forward": {"rev-vdW-DF2_zero_point_change_to_the_top_eV": -0.09, "rev-vdW-DF2_prefactor_over_the_top_at_300_°C_per_s": "2.0e+13", "log10_rate_constant_per_s": {"rev-vdW-DF2": [-15.4, -10.3, -6.7], "r²SCAN+rVV10": [-16.9, -11.6, -7.8], "optB88-vdW": [-15.3, -10.3, -6.7], "RPBE": [-18.3, -12.7, -8.7], "range": [3.0, 2.4, 2.0], "range_without_RPBE": [1.6, 1.3, 1.1]}}, "from_the_gas": {"about": "Of an ideal gas that is trapped at every collision, and then either leaves or takes this step, on 15 sites a nm². It assumes a free way to where the path begins, which may be a ready hole in the layer, so the real chance may be orders of magnitude lower.", "collisions_per_site_and_s_at_10_Pa": [8400.0, 7600.0, 7000.0], "log10_chance_per_collision_if_the_way_in_is_free": {"rev-vdW-DF2": [-28.6, -24.0, -20.8], "r²SCAN+rVV10": [-30.1, -25.2, -21.8], "optB88-vdW": [-26.8, -22.5, -19.5], "RPBE": [-38.6, -32.3, -27.8], "range": [11.8, 9.8, 8.3], "range_without_RPBE": [3.3, 2.7, 2.3]}}}, "in_rev-vdW-DF2": {"apart": {"Si3H8*": "it lies clear of the slab", "SiH3SiH2*": "Si to 1 Si", "SiH3*": "Si to 1 Si"}, "along_the_path": {"before": {"eV_against_the_top_on_the_structures_mesh": -2.75, "parting_Si5–Si8_Å": 2.35, "bonded": "it lies clear of the slab"}, "top": {"eV_against_the_top_on_the_structures_mesh": 0.0, "parting_Si5–Si8_Å": 4.21, "bonded": "it lies clear of the slab"}}, "at_the_top": {"bonds_to_the_slab_Å": "none, and the nearest contact is 3.78 Å", "own_bonds_Å": {"Si1–H2": 1.5, "Si1–H3": 1.49, "Si1–H4": 1.49, "Si1–Si5": 2.33, "Si5–H6": 1.48, "Si5–H7": 1.49, "Si8–H9": 1.49, "Si8–H10": 1.48, "Si8–H11": 1.49}, "bader_charge_e": 0.35, "bader_charges_e": {"Si1": 2.15, "Si5": 1.23, "Si8": 2.01}, "work_function_eV": {"the_layer_alone": 5.64, "with_it": 5.17}, "moment_of_the_cell_μB": 0.21, "wavenumbers_cm-1": "114i 37 46 52 73 81 83 103 150 222 260 273 305 384 416 434 500 585 599 813 904 906 914 917 920 2107 2151 2156 2169 2196 2206 2218 2228", "to_the_nearest_spectators_Å": ["H9–O(l) 2.61", "H6–O(l) 2.62", "H10–O(l) 2.64"], "structure_Å": "Si1 0.00 0.00 4.16; H2 -0.22 1.46 4.43; H3 -0.75 -0.80 5.17; H4 -0.48 -0.33 2.79; Si5 2.26 -0.52 4.35; H6 3.25 0.04 3.39; H7 2.80 -0.54 5.74; Si8 2.34 -4.72 4.06; H9 1.06 -5.18 3.46; H10 3.56 -5.09 3.29; H11 2.45 -5.01 5.51; O(l) -0.53 -5.63 1.45; O(l) 5.51 -0.73 2.30; O(l) 5.44 -4.72 1.48"}}, "notes": ["The top's structure and vibrations were found without spin. Its single point has spin, which lowers it by 0.02 eV in rev-vdW-DF2.", "In RPBE the reactant lies above the free molecule at this structure, so barriers and rates from that state mean little there."], "doubts": ["Some of these results are doubtful; see the notes after them."], "notes_on_the_results": {"doubts": ["Si3H8*, with the layer, moves an atom of the slab by about 1.59 Å, so it doesn't simply lie on the face as that was cut.", "SiH3SiH2*, with the layer, moves an atom of the slab by about 1.76 Å, so it doesn't simply lie on the face as that was cut.", "In rev-vdW-DF2 1 of 4 starts of SiH3SiH2* didn't stay as they were. The lowest of those bonded to a spectator, or changed or pushed off one, 0.64 eV below the given state, which may be short-lived.", "SiH3*, with the layer, moves an atom of the slab by about 1.64 Å, so it doesn't simply lie on the face as that was cut.", "In rev-vdW-DF2 1 of 4 starts of SiH3* didn't stay as they were. The lowest of those moved an atom of the surface by 2.3 Å, 0.64 eV below the given state, which may be short-lived.", "In rev-vdW-DF2 2 of 3 starts of SiH3* on the clean face didn't stay as they were. The lowest of those became SiH2* + H*, 0.44 eV below the given state, which may be short-lived.", "The top, with the layer, moves an atom of the slab by about 1.55 Å, so it doesn't simply lie on the face as that was cut.", "The top is taken against the reactant's rearranged layer too.", "The layer itself may not last. In rev-vdW-DF2 a structure of it in which one of the slab's atoms left its site lay 1.03 eV lower, and was set aside."]}, "run_times": ["a search for a fragment's layers with the learned potential PET-MAD (140 atoms): 8,206 s on 16 vCPUs (AMD EPYC).", "anneals by molecular dynamics, and relaxations with a learned potential, and not DFT (108 atoms): 87 s on one shared H100.", "relaxations with a learned potential, and not DFT (108 atoms): 2 s on one shared H100.", "rev-vdW-DF2 relaxation of a slab in our DFT code, 5 runs (108 atoms): 245 to 382 s each on 16 vCPUs (AMD EPYC, Intel Xeon).", "rev-vdW-DF2 single point on a slab in our DFT code, with a search for lower electronic states, 6 runs (108 to 119 atoms): 23 to 1,043 s each on 16 vCPUs (AMD EPYC, Intel Xeon).", "a search for a fragment's poses with the learned potential PET-MAD (95 atoms): 637 s on 16 vCPUs (AMD EPYC).", "a search for a step's saddles with the learned potential PET-MAD, 2 runs (95 to 119 atoms): 2,013 to 6,417 s each on 16 vCPUs (AMD EPYC, Intel Xeon).", "a search for a fragment's poses among spectators with the learned potential PET-MAD (119 atoms): 961 s on 16 vCPUs (Intel Xeon).", "rev-vdW-DF2 search for a saddle and its ends in our DFT code, with the learned potential PET-MAD choosing the steps (119 atoms): 2,134 s on 16 vCPUs (Intel Xeon).", "r²SCAN+rVV10 single point on a slab in our DFT code, with a search for lower electronic states, 2 runs (108 atoms): 241 to 269 s each on 16 vCPUs (Intel Xeon).", "optB88-vdW single point on a slab in our DFT code, with a search for lower electronic states, 2 runs (108 atoms): 69 to 99 s each on 16 vCPUs (Intel Xeon).", "RPBE single point on a slab in our DFT code, with a search for lower electronic states, 2 runs (108 atoms): 48 to 81 s each on 16 vCPUs (AMD EPYC, Intel Xeon).", "r²SCAN+rVV10 single point on a slab in our DFT code, with a search for lower electronic states (119 atoms): 246 s on 32 vCPUs (AMD EPYC).", "optB88-vdW single point on a slab in our DFT code, with a search for lower electronic states (119 atoms): 297 s on 32 vCPUs (Intel Xeon).", "RPBE single point on a slab in our DFT code, with a search for lower electronic states (119 atoms): 156 s on 32 vCPUs (Intel Xeon).", "rev-vdW-DF2 force constants of an adsorbate by finite differences in our DFT code, 2 runs (119 atoms): 764 to 898 s each on 16 vCPUs (Intel Xeon)."]}